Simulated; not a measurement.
{"formula": "YPd6Al", "space_group": "P4/mmm", "property": "plasma frequency and Fermi velocity", "method": {"name": "r²SCAN", "program": "The DFT code and BoltzTraP2 26.3.1", "known_error": "In our tests on 28 metals, its plasma frequencies missed the measured ones by 13% in the median and were mostly too high, most of all in the magnets Fe and FeSn, at 1.7 and 2.6 times the measured."}, "notes": ["BoltzTraP2 interpolated the bands from 2556 irreducible k-points. The sums over the Fermi surface are at 300 K, without spin–orbit coupling. The plasma frequency is Drude's, unscreened. All electrons are taken to have one mean free path λ, which isn't calculated. Correlations that make electrons heavier are left out."], "values": {"plasma_frequency_eV": 3.86, "rms_fermi_velocity_1e5_m_per_s": 3.96, "resistivity_times_mean_free_path_1e-16_ohm_m2": 15.6, "lowest_plasma_frequency_eV": 3.78, "highest_plasma_frequency_eV": 4.01, "resistivity_times_mean_free_path_along_best_axis_1e-16_ohm_m2": 13.2, "resistivity_times_mean_free_path_along_worst_axis_1e-16_ohm_m2": 17.2}, "structure": {"cell": {"a": 4.038, "c": 7.783}, "sites": [["Y", "1a", 0, 0, 0], ["Pd", "1c", 0.5, 0.5, 0], ["Pd", "1d", 0.5, 0.5, 0.5], ["Pd", "4i", 0, 0.5, 0.2701], ["Al", "1b", 0, 0, 0.5]], "relaxed_in": "r²SCAN", "starting_structure": "a calculated one from the Alexandria database"}, "ground_state": {"method": "r²SCAN", "program": "dft", "energy_above_hull_meV_per_atom": 31, "magnetic_order": "none"}, "notes_on_the_results": {"notes": ["The plasma frequency is 3.78 eV in the ab plane and 4.01 along c, with a root mean square of 3.86. On their own k-mesh, these sums have 0.58 states per eV and atom at the Fermi level.", "The resistivity times λ is 17.2 × 10⁻¹⁶ Ω m² in the ab plane and 13.2 along c, with a harmonic mean of 15.6."]}, "run_times": {"this_property": ["r²SCAN single point with band energies, 2 runs (8 atoms, 384 k-points): 16 s (bands at 72 k-points) and 17 s (bands at 160 k-points) on 4 vCPUs (AMD EPYC).", "r²SCAN single point with band energies, 9 runs (8 atoms, 384 k-points): from 10 s (bands at 400 k-points) to 23 s (bands at 852 k-points) on 16 vCPUs, summing to 2.2 min.", "BoltzTraP2, band interpolation and Boltzmann transport, 5 runs (8 atoms, 7 bands): from 8 s (72 irreducible k-points) to 58 s (2,556 irreducible k-points) on 4 vCPUs (AMD EPYC), summing to 1.7 min.", "Together these used 44 vCPU-minutes."]}}